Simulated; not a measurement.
{"formula": "UCuGa", "space_group": "P6_3/mmc", "property": "surface energy and work function", "of": {"face": "(0 0 0 1)", "terminations": ["CuGa, with U at 1.43 Å beneath it as cut", "U, with CuGa at 1.43 Å beneath it as cut"]}, "method": {"name": "r²SCAN on a slab", "program": "dft", "known_error": "In our r²SCAN tests on four faces of Fe and Ni, work functions were 0.25 to 1.0 eV too low, and Fe's mean surface energy matched measurement; other magnets' are untested."}, "notes": ["The slab was started in the crystal's magnetic order, and no other was tried at the face.", "Its f electrons can settle in other orbitals than the crystal's, which isn't checked directly. In our tests that moved a metal's surface energy by about 0.1 J/m², and made an oxide's far too high.", "The surface stress is rough: in our test on one face of a metal, it went from 0.8 to 1.9 N/m with the mesh and the thickness.", "The moments are sizes, for each element's outermost atoms, however deep those lie. Each is within a sphere whose radius is about 0.4 of its atom's shortest bond, so a change in that bond at the face changes the value by that alone.", "The slab's two sides differ, so its energy and stress are their means, and any pair of numbers is in the order of the terminations.", "The slab is bare and stoichiometric. A learned potential (PET-OMat) chose its cut and starting positions, from which r²SCAN relaxed it, with its middle held. A reconstruction may have been missed, and no other thickness was tried.", "The values leave out spin–orbit coupling.", "The remaining notes are on the crystal's structure and ground state.", "A partly filled 5f shell has several states in r²SCAN, and a calculation can end in one that is up to 0.1 eV per atom above the lowest, with another gap and another ranking of the magnetic orders. In our tests, r²SCAN's volumes for metals with moments on uranium ran from 4% too small to 7% too large.", "DFT can miss strong correlation in the 5f bands of uranium, so the real states at the Fermi level may be quite different.", "r²SCAN can give a metal moments that are too large, or that the real one lacks, and can choose the wrong order."], "caution": "The crystal's structure or ground state is in some doubt; see the notes after the results.", "values": {"mean_surface_energy_J_per_m2": 1.45, "work_function_eV": [4.55, 2.78], "mean_tensile_surface_stress_averaged_over_directions_N_per_m": 1.7, "outer_atoms_move_out_from_slab_middle_A": [{"Cu": -0.2, "Ga": -0.09}, {"U": 0.09}], "moment_within_spheres_of_topmost_atoms_μB": [{"U": 2.17}, {"U": 2.87}], "their_moment_within_spheres_in_the_crystal_μB": [{"U": 2.32}, {"U": 2.32}]}, "structure": {"cell": {"a": 4.62, "c": 5.722}, "sites": [["U", "2a", 0, 0, 0], ["Cu", "2c", "1/3", "2/3", 0.25], ["Ga", "2d", "1/3", "2/3", 0.75]], "relaxed_in": "r²SCAN", "starting_structure": "a calculated one from the Materials Project", "slab": {"atoms": 24, "thickness_A": 11.4, "surface_cell": {"a": 4.62, "b": 8.0, "gamma": 90.0}}}, "ground_state": {"method": "r²SCAN", "program": "dft", "energy_above_hull_meV_per_atom": 0, "magnetic_order": "antiferromagnetic"}, "notes_on_the_results": {"notes": ["The cut breaks 16.2 U–Cu (3.03 Å), 16.2 U–Ga (3.02 to 3.03 Å), 10.8 Cu–Ga (2.86 Å) and 5.4 U–U (2.86 Å) bonds per nm², for the two new faces together.", "Another cut of this face gives 1.39 J/m².", "The remaining notes are on the crystal's structure and ground state.", "Learned potentials relaxed some other structures of this formula and put them higher, and DFT didn't calculate them, so one may still be lower.", "The ground state's moments on uranium are the spins alone, without the orbital moments that spin–orbit coupling brings. The real moments on uranium, and their order, may be quite different, and in many such metals they vanish."]}, "run_times": {"this_property": ["The learned potential PET-OMat, first guess at the structure, which DFT may not use (12 atoms): 8 s on 4 vCPUs (AMD EPYC).", "The learned potential PET-OMat, screening and relaxations of candidate slabs, 3 runs (at most 96 atoms): from 34 s (1 face) to 3.2 min (13 faces) on 16 vCPUs, summing to 4.3 min.", "r²SCAN relaxation in a fixed cell, 4 runs (spin-polarised, cell with vacuum): from 70 s (36 atoms, 35 k-points, 4 steps) to 7.6 min (24 atoms, 40 k-points, 7 steps) on 16 vCPUs, summing to 15 min.", "r²SCAN single point, 7 runs (spin-polarised): from 23 s (12 atoms, 1,008 k-points) to 6.4 min (36 atoms, 70 k-points, cell with vacuum) on 16 vCPUs, summing to 17 min.", "Together these used 9.6 vCPU-hours.", "These runs were for 4 cuts of its faces together."]}}